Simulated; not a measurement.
{"formula": "Ba3Fe2TiO9", "space_group": "P6_3mc", "property": "electric field gradients and quadrupole couplings", "method": {"name": "r²SCAN+U (U = 2.5 eV on Fe and 1.4 eV on Ti)", "program": "dft", "known_error": "In our tests on 74 crystals, none a known magnet or with a U, 83 quadrupole couplings lay typically 10% from the measured ones, but small ones can be far off, and in four salts with nearly degenerate d orbitals Fe's Mössbauer splittings were mostly 1.6 to 3 times too large."}, "notes": ["The gradients are for atoms at rest. Vzz is the tensor's principal value of largest size. A coupling is the size of eQVzz/h, for the isotope's tabulated quadrupole moment Q (Stone, IAEA, INDC(NDS)-0833, 2021). A site's number counts its element's sites in the structure's order.", "The gradients are those of the magnetic state, whose order, uneven filling of the orbitals or slight distortion can give a site a gradient or an asymmetry that the structure's symmetry forbids. Where it makes a site's atoms differ, the largest is given. An NQR line leaves out the hyperfine field of that order, which would split it.", "The remaining notes are on the crystal's structure and ground state.", "In our tests on oxides, the gap in r²SCAN with a U missed measured ones by 0.5 eV on average, and was about as often too wide as too narrow.", "r²SCAN+U can choose the wrong magnetic order, or give one to a crystal that really has none."], "structure": {"cell": {"a": 5.699, "c": 13.914}, "sites": [["Ba", "2a", 0, 0, 0], ["Ba", "2b", "1/3", "2/3", 0.1519], ["Ba", "2b", "1/3", "2/3", 0.8338], ["Fe", "2a", 0, 0, 0.247], ["Fe", "2b", "1/3", "2/3", 0.5906], ["Ti", "2b", "1/3", "2/3", 0.3972], ["O", "6c", 0.1672, 0.8328, 0.3314], ["O", "6c", 0.1723, 0.8277, 0.6662], ["O", "6c", 0.48, 0.52, 0.5038]], "relaxed_in": "r²SCAN+U (U = 2.5 eV on Fe and 1.4 eV on Ti)", "starting_structure": "a calculated one from the Materials Project"}, "values": {"sites": {"Ba1": {"Vzz_1e21_V_per_m2": 1.01, "asymmetry": 0.0, "isotope": "137Ba", "quadrupole_coupling_size_MHz": 5.79, "highest_NQR_line_MHz": 2.89}, "Ba2": {"Vzz_1e21_V_per_m2": 3.38, "asymmetry": 0.0, "isotope": "137Ba", "quadrupole_coupling_size_MHz": 19.3, "highest_NQR_line_MHz": 9.65}, "Ba3": {"Vzz_1e21_V_per_m2": 5.46, "asymmetry": 0.0, "isotope": "137Ba", "quadrupole_coupling_size_MHz": 31.2, "highest_NQR_line_MHz": 15.6}, "Fe1": {"Vzz_1e21_V_per_m2": 0.71, "asymmetry": 0.0}, "Fe2": {"Vzz_1e21_V_per_m2": -0.7, "asymmetry": 0.0}, "Ti": {"Vzz_1e21_V_per_m2": 0.3, "asymmetry": 0.0, "Vzz_axis": "along c", "isotope": "49Ti", "quadrupole_coupling_size_MHz": 1.78, "highest_NQR_line_MHz": 0.382}, "O1": {"Vzz_1e21_V_per_m2": 3.48, "asymmetry": 0.16, "isotope": "17O", "quadrupole_coupling_size_MHz": 2.15, "highest_NQR_line_MHz": 0.643}, "O2": {"Vzz_1e21_V_per_m2": 12.0, "asymmetry": 0.01, "isotope": "17O", "quadrupole_coupling_size_MHz": 7.46, "highest_NQR_line_MHz": 2.24}, "O3": {"Vzz_1e21_V_per_m2": 10.9, "asymmetry": 0.38, "isotope": "17O", "quadrupole_coupling_size_MHz": 6.74, "highest_NQR_line_MHz": 1.97}}}, "ground_state": {"method": "r²SCAN+U", "program": "dft", "energy_above_hull_meV_per_atom": 10, "magnetic_order": "antiferromagnetic"}, "run_times": {"this_property": ["r²SCAN+U single point with electric field gradients (30 atoms, 147 k-points, spin-polarised): 45 s on 16 vCPUs (AMD EPYC)."]}}